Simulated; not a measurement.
{"formula": "KSn2(PO4)3", "space_group": "R-3c", "property": "electric field gradients and quadrupole couplings", "method": {"name": "r²SCAN", "program": "dft", "known_error": "In our tests on 74 crystals, 83 quadrupole couplings of various elements lay typically 10% from the measured ones, and within 25% four times in five, though small ones can be far off."}, "notes": ["The gradients are for atoms at rest. Vzz is the tensor's principal value of largest size. A coupling is the size of eQVzz/h, for the isotope's tabulated quadrupole moment Q (Stone, IAEA, INDC(NDS)-0833, 2021). A site's number counts its element's sites in the structure's order.", "Spin–orbit coupling is left out, which can move the gradients at and beside Sn. In our tests it moved some heavy elements' by next to nothing, and Bi's in Bi₂Se₃ by over half.", "The remaining notes are on the crystal's structure and ground state.", "The gap in r²SCAN is typically 20 to 30% too narrow, by our tests."], "caution": "Some of these results are doubtful; see the notes after them.", "values": {"sites": {"K": {"Vzz_1e21_V_per_m2": -3.35, "asymmetry": 0.0, "Vzz_axis": "along c", "isotope": "39K", "quadrupole_coupling_size_MHz": 4.88, "highest_NQR_line_MHz": 2.44}, "Sn": {"Vzz_1e21_V_per_m2": -1.05, "asymmetry": 0.0}, "P": {"Vzz_1e21_V_per_m2": -0.57, "asymmetry": 0.9}, "O1": {"Vzz_1e21_V_per_m2": 12.2, "asymmetry": 0.21, "isotope": "17O", "quadrupole_coupling_size_MHz": 7.58, "highest_NQR_line_MHz": 2.25}, "O2": {"Vzz_1e21_V_per_m2": 11.7, "asymmetry": 0.24, "isotope": "17O", "quadrupole_coupling_size_MHz": 7.26, "highest_NQR_line_MHz": 2.15}}}, "structure": {"cell": {"a": 8.552, "c": 23.658}, "sites": [["K", "6b", 0, 0, 0], ["Sn", "12c", 0, 0, 0.1513], ["P", "18e", 0.2883, 0, 0.25], ["O", "36f", 0.0252, 0.1944, 0.9035], ["O", "36f", 0.0556, 0.2188, 0.1984]], "relaxed_in": "r²SCAN", "starting_structure": "a calculated one from the Materials Cloud three-dimensional crystals database, as copied in the data set Massive Atomic Diversity"}, "ground_state": {"method": "r²SCAN", "program": "dft", "energy_above_hull_meV_per_atom": 8, "magnetic_order": "none"}, "notes_on_the_results": {"notes": ["Where the asymmetry is near 1, Vzz's sign and axis say little.", "The remaining notes are on the crystal's structure and ground state.", "The crystal lies 8 meV per atom above another structure of this formula, a measured one (COD 2230978) in space group R-3."]}, "run_times": {"this_property": ["r²SCAN single point with electric field gradients (36 atoms, 108 k-points): 11 s on 16 vCPUs (AMD EPYC)."]}}